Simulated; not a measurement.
{"formula": "Au4GaSb", "space_group": "P-1", "property": "Mössbauer parameters", "of": {"nucleus": "121Sb"}, "method": {"name": "r²SCAN", "program": "dft", "known_error": "In our tests its isomer shifts missed 16 measured ones by 0.5 mm/s on average, and its quadrupole couplings missed 83 measured ones of various elements, three of them Sb's, by 10% in the median."}, "notes": ["The parameters are for atoms at rest. Velocities are for the γ ray of 37.13 keV. The coupling is eQVzz, for the ground level's tabulated quadrupole moment Q of −543 mb (Stone, IAEA, INDC(NDS)-0833, 2021).", "The isomer shift is against InSb, from the density at the nucleus by a straight line that is fitted to the measured shifts of 16 sites. In our tests that line put InSb itself at +0.47 mm/s, and not at zero. How well it ranks similar crystals hasn't been tested.", "Spin–orbit coupling is left out, which can move the gradients at and beside Au and Sb. In our tests it moved some heavy elements' by next to nothing, and Bi's in Bi₂Se₃ by over half."], "values": {"sites": {"Sb": {"isomer_shift_mm_per_s": -2.76, "quadrupole_coupling_mm_per_s": 2.48, "Vzz_1e21_V_per_m2": -5.65, "asymmetry": 0.43, "Vzz_axis": "at 51° to its shortest bond (to Au)"}}}, "structure": {"cell": {"a": 4.054, "b": 4.236, "c": 7.433, "alpha": 103.91, "beta": 90.81, "gamma": 105.52}, "sites": [["Au", "2i", 0.2847, 0.4737, 0.8496], ["Au", "2i", 0.3531, 0.024, 0.316], ["Ga", "1a", 0, 0, 0], ["Sb", "1g", 0, 0.5, 0.5]], "relaxed_in": "r²SCAN", "starting_structure": "a calculated one from the Alexandria database"}, "ground_state": {"method": "r²SCAN", "program": "dft", "energy_above_hull_meV_per_atom": 81, "magnetic_order": "none"}, "notes_on_the_results": {"notes": ["By Löwdin's projections, Sb's valence shell holds 1.86 s and 3.38 p electrons, of which the p orbital along the axis of Vzz holds 1.20 electrons, and the two across it 1.09 each on average. These counts move charge from anions to cations, so they compare only between sites with like neighbours, and to about 0.03 electron. In our tests an imbalance of under 0.2 electron followed the gradient poorly. In a few test crystals an s electron was worth about −19 mm/s of shift, and a p electron +1."]}, "run_times": {"this_property": ["r²SCAN single point with electric field gradients, 2 runs (6 atoms): 28 s (1,638 k-points) and 89 s (3,456 k-points) on 16 vCPUs (Intel Xeon).", "r²SCAN single point (6 atoms, 840 k-points): 37 s on 16 vCPUs (Intel Xeon).", "Together these used 41 vCPU-minutes."]}}